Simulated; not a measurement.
{"formula": "CaYSn6", "space_group": "P4/mmm", "property": "Mössbauer parameters", "of": {"nucleus": "119Sn"}, "method": {"name": "r²SCAN", "program": "dft", "known_error": "In our tests its isomer shifts missed 27 measured ones by 0.12 mm/s on average, and its splittings were typically a quarter off, and too large for tin(II)."}, "notes": ["The parameters are for atoms at rest. Velocities are for the γ ray of 23.87 keV. The splitting has the sign of eQVzz, for the excited level's tabulated quadrupole moment Q of −132 mb (Stone, IAEA, INDC(NDS)-0833, 2021). A site's number counts its element's sites in the structure's order.", "The isomer shift is against CaSnO₃ or SnO₂, from the density at the nucleus by a straight line that is fitted to the measured shifts of 27 sites. How well it ranks similar crystals hasn't been tested.", "Spin–orbit coupling is left out, which can move the gradients at and beside Sn. In our tests it moved some heavy elements' by next to nothing, and Bi's in Bi₂Se₃ by over half.", "The remaining notes are on the crystal's structure and ground state.", "r²SCAN puts grey tin, the reference for Sn, about 0.1 eV per atom too far below white tin, the metal (against the real difference in Mehl et al., arXiv:2010.07168). So a metal's formation energy can be about 0.1 eV too high for each Sn atom, as our fit to measured intermetallics also finds, with a wide scatter. That changes its energy above the hull only where elemental Sn is a competing phase."], "structure": {"cell": {"a": 4.698, "c": 9.501}, "sites": [["Ca", "1a", 0, 0, 0], ["Y", "1b", 0, 0, 0.5], ["Sn", "1c", 0.5, 0.5, 0], ["Sn", "1d", 0.5, 0.5, 0.5], ["Sn", "4i", 0, 0.5, 0.2514]], "relaxed_in": "r²SCAN", "starting_structure": "a calculated one from the Alexandria database"}, "values": {"sites": {"Sn1": {"isomer_shift_mm_per_s": 2.6, "quadrupole_splitting_mm_per_s": -1.21, "Vzz_1e21_V_per_m2": 14.6, "asymmetry": 0, "Vzz_axis": "along c"}, "Sn2": {"isomer_shift_mm_per_s": 2.46, "quadrupole_splitting_mm_per_s": -1.36, "Vzz_1e21_V_per_m2": 16.4, "asymmetry": 0, "Vzz_axis": "along c"}, "Sn3": {"isomer_shift_mm_per_s": 2.52, "quadrupole_splitting_mm_per_s": -1.2, "Vzz_1e21_V_per_m2": 14.5, "asymmetry": 0.02, "Vzz_axis": "at right angles to c"}}, "mean_isomer_shift_mm_per_s": 2.53}, "ground_state": {"method": "r²SCAN", "program": "dft", "energy_above_hull_meV_per_atom": 59, "magnetic_order": "none"}, "notes_on_the_results": {"notes": ["By Löwdin's projections, Sn1's valence shell holds 1.58 s and 2.57 p electrons, of which the p orbital along the axis of Vzz holds 0.72 electrons, and the two across it 0.92 each on average; Sn2's valence shell holds 1.53 s and 2.56 p electrons, of which the p orbital along the axis of Vzz holds 0.72 electrons, and the two across it 0.92 each on average; Sn3's valence shell holds 1.56 s and 2.56 p electrons, of which the p orbital along the axis of Vzz holds 0.72 electrons, and the two across it 0.92 each on average. These counts move charge from anions to cations, so they compare only between sites with like neighbours, and to about 0.03 electron. In our tests such counts followed large changes of a gradient, but not always those of about 10%. In a few test crystals an s electron was worth about +3.6 mm/s of shift, and a p electron −0.4."]}, "run_times": {"this_property": ["r²SCAN single point with electric field gradients (8 atoms, 1,960 k-points): 10 s on 16 vCPUs (AMD EPYC).", "r²SCAN single point with electric field gradients (8 atoms, 968 k-points): 24 s on 4 vCPUs (AMD EPYC).", "r²SCAN single point (8 atoms, 432 k-points): 21 s on 4 vCPUs (AMD EPYC).", "Together these used 5.7 vCPU-minutes."]}}